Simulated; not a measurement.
{"material": "amorphous Sn₇₂Si₂₈ oxide", "nominal_atomic_percent": {"O": 66.67, "Si": 9.33, "Sn": 24.0}, "how_its_cells_were_made": "The learned potential PET-MAD-S 1.6 cooled 6 melts of about 100 atoms (starting temperature 3400 to 4000 K) at 76 to 87 K/ps, with its pressure corrected to DFT's, to 45% of their starting temperature, and then to 300 K in a few ps. VASP, in r²SCAN+rVV10 without spin, then relaxed each glass's atoms and volume at 0 K. Springs kept the hot anions from pairing. So fast a quench leaves more disorder than a real glass has, and the composition may really crystallise or unmix.", "cell": "Number 2 of 6. One cell's values scatter about the glass's.", "atoms_in_the_cell": {"O": 68, "Si": 10, "Sn": 24}, "structure": {"method": "A learned potential's quench, last relaxed in r²SCAN+rVV10 by our DFT code.", "cubic_cell_side_angstrom": 11.012, "positions_angstrom": {"O": [[5.02, 7.89, 7.75], [3.37, 9.1, 5.81], [10.67, 3.68, 10.23], [8.86, 8.23, 5.98], [5.29, 7.71, 10.53], [3.47, 5.18, 3.3], [1.78, 5.43, 9.66], [3.27, 5.67, 7.57], [0.03, 8.84, 4.61], [4.96, 6.3, 5.28], [7.31, 9.5, 7.72], [4.29, 10.45, 7.96], [2.18, 1.22, 1.29], [6.29, 9.97, 10.02], [8.48, 2.19, 5.9], [5.18, 4.0, 8.17], [6.4, 9.19, 1.99], [2.59, 8.49, 8.24], [10.8, 0.01, 2.9], [9.66, 9.67, 9.36], [1.25, 4.69, 1.46], [0.67, 5.02, 7.19], [0.86, 7.78, 9.81], [4.52, 5.07, 10.36], [10.45, 6.53, 0.37], [6.25, 8.59, 5.47], [5.11, 0.38, 1.42], [4.72, 10.71, 4.16], [5.99, 4.18, 3.5], [2.32, 9.9, 3.33], [4.73, 1.84, 9.76], [9.8, 1.12, 8.29], [3.87, 2.64, 2.74], [7.99, 7.82, 10.72], [2.68, 3.08, 10.71], [0.24, 2.54, 2.57], [4.15, 3.5, 5.26], [0.6, 9.37, 0.67], [1.11, 3.83, 4.93], [9.51, 4.68, 5.81], [1.21, 7.24, 2.32], [3.29, 6.99, 0.74], [3.41, 10.15, 10.87], [9.38, 8.57, 1.86], [7.78, 10.62, 5.39], [8.44, 3.33, 3.07], [5.77, 3.08, 0.76], [7.27, 1.53, 9.77], [0.31, 6.12, 4.63], [2.46, 2.71, 7.87], [9.59, 6.09, 8.93], [4.42, 8.17, 3.61], [10.42, 1.27, 0.31], [2.07, 1.11, 5.03], [7.19, 4.97, 10.61], [6.98, 6.41, 8.13], [6.29, 1.2, 7.04], [8.5, 5.69, 1.68], [0.18, 7.61, 6.96], [8.27, 3.61, 8.73], [10.48, 10.12, 6.85], [5.81, 6.14, 1.47], [0.99, 10.89, 8.94], [6.98, 4.77, 6.27], [8.0, 0.41, 2.22], [8.59, 3.09, 0.65], [7.0, 7.0, 3.65], [6.53, 1.65, 4.45]], "Si": [[10.45, 8.7, 6.07], [4.71, 6.35, 0.29], [5.66, 7.46, 4.43], [0.11, 4.93, 5.71], [3.66, 9.49, 4.24], [7.57, 9.18, 6.15], [3.88, 9.02, 7.36], [10.49, 10.68, 8.36], [4.36, 3.87, 3.69], [7.3, 1.1, 5.82]], "Sn": [[5.82, 0.43, 8.76], [1.56, 0.89, 3.17], [6.73, 8.16, 9.1], [1.56, 5.48, 3.28], [8.55, 5.19, 7.53], [4.05, 1.99, 0.79], [9.45, 1.69, 2.12], [2.48, 2.75, 5.97], [3.23, 4.13, 9.03], [9.95, 8.44, 10.85], [7.04, 4.31, 1.68], [1.43, 6.43, 0.38], [9.22, 5.12, 10.68], [1.46, 6.67, 8.07], [6.32, 3.37, 9.75], [6.28, 0.15, 3.07], [5.09, 9.54, 0.54], [7.59, 7.5, 1.83], [5.26, 5.8, 7.13], [7.61, 3.62, 4.81], [0.24, 9.03, 2.7], [0.9, 2.79, 0.6], [1.86, 9.52, 9.96], [9.23, 2.12, 9.85]]}}, "density": {"method": "The volume that VASP's r²SCAN+rVV10 gave after the learned potential's quench.", "known_error": "It was 4% from the measured density (root mean square) in 45 oxide glasses and dense films.", "g_per_cm3": 5.24}, "thermal_conductivity": {"method": "Calculated by the harmonic theory of Allen and Feldman, in r²SCAN+rVV10 without spin, by our plane-wave PAW DFT code. That relaxed the cell's atoms again at its volume, to 0.003 eV/Å, and found its force constants by perturbation theory, at 500 eV and Γ. They were interpolated to 4×4×4 wavevectors, with the long-ranged forces of the Born charges. A mode's diffusivity sums its couplings to the others by the heat flux, and we gave that sum's delta function a Gaussian's standard deviation of 1.2 meV, which is four spacings of the lower half of the modes. The modes have Bose–Einstein statistics, and the structure is frozen at every temperature. Anharmonicity, the long free paths of sound waves, any electrons' heat and a film's interfaces are left out.", "known_error": "It usually reads low, and it failed its check on films. For about 55 bulk oxide glasses at room temperature, it gave a median 0.8 of the measured value, and 0.65 to 1.1 for eight in ten. About a quarter of those were measured as diffusivities, which we multiplied by our own heat capacities. For 19 oxide and nitride films the median was 0.8 too, but that range was 0.5 to 1.6, and it predicted the changes between one laboratory's films no better than assuming none. In–Zn and In–Ga–Zn oxides read 0.45 to 0.75, and no oxide of Hf or Zr could be checked. Other temperatures are nearly unchecked, and the cold values can be much lower still, as Si₃N₄'s was at 100 K.", "at_300_k_w_per_m_k": 0.666, "along_x_y_and_z_at_300_k_w_per_m_k": [0.696, 0.61, 0.691], "by_temperature_w_per_m_k": {"100 K": 0.38, "150 K": 0.495, "200 K": 0.573, "250 K": 0.627, "300 K": 0.666, "400 K": 0.715, "500 K": 0.744, "600 K": 0.761}}, "dielectric_response": {"method": "Perturbation theory in r²SCAN+rVV10 by our DFT code, on a shifted 2×2×2 mesh, with the ions' part from the harmonic modes at Γ. One soft mode can dominate that part in a cell.", "known_error": "These weren't themselves checked against measurements. In 356 oxide cells both constants were a median 2% above those of a method in VASP, whose static constant erred by about 25% against measured oxides. That one was 1.6 to 1.8 times too high for five of nine films with much La or Zr, and only 0.4 to 0.6 of the four highest measured constants, those of Nb₂O₅, SrTa₂O₆, LaLuO₃ and a bismuth borate.", "electronic_dielectric_constant": 3.53, "static_dielectric_constant": 10.9, "mean_born_charges_e": {"O": -1.9, "Si": 3.41, "Sn": 3.96}}, "run_times": ["r²SCAN+rVV10 relaxation, perturbation theory with a field and Allen–Feldman sums in our DFT code (102 atoms): 710 s on 16 vCPUs (AMD EPYC)."]}